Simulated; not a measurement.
{"formula": "Ti3Pd12Ag", "space_group": "P4/mmm", "property": "electric field gradients and quadrupole couplings", "method": {"name": "r²SCAN", "program": "our DFT code", "known_error": "In our tests on 74 crystals, 83 quadrupole couplings of various elements lay typically 10% from the measured ones, and within 25% four times in five, though small ones can be far off."}, "notes": ["The gradients are for atoms at rest. Vzz is the tensor's principal value of largest size. A coupling is the size of eQVzz/h, for the isotope's tabulated quadrupole moment Q (Stone, IAEA, INDC(NDS)-0833, 2021). A site's number counts its element's sites in the structure's order."], "caution": "Some of these results are doubtful; see the notes after them.", "structure": {"cell": {"a": 3.904, "c": 15.703}, "sites": [["Ti", "1a", 0, 0, 0], ["Ti", "2g", 0, 0, 0.2526], ["Pd", "1c", 0.5, 0.5, 0], ["Pd", "1d", 0.5, 0.5, 0.5], ["Pd", "2h", 0.5, 0.5, 0.245], ["Pd", "4i", 0, 0.5, 0.1223], ["Pd", "4i", 0, 0.5, 0.3671], ["Ag", "1b", 0, 0, 0.5]], "relaxed_in": "r²SCAN", "starting_structure": "a guess, made by putting other elements into a known structure and scaling its cell"}, "values": {"sites": {"Ti1": {"Vzz_1e21_V_per_m2": -0.13, "asymmetry": 0.0, "Vzz_axis": "along c", "isotope": "49Ti", "quadrupole_coupling_size_MHz": 0.751, "highest_NQR_line_MHz": 0.161}, "Ti2": {"Vzz_1e21_V_per_m2": -0.11, "asymmetry": 0.0, "Vzz_axis": "along c", "isotope": "49Ti", "quadrupole_coupling_size_MHz": 0.669, "highest_NQR_line_MHz": 0.143}, "Pd1": {"Vzz_1e21_V_per_m2": -7.2, "asymmetry": 0.0, "isotope": "105Pd", "quadrupole_coupling_size_MHz": 115, "highest_NQR_line_MHz": 34.5}, "Pd2": {"Vzz_1e21_V_per_m2": 0.61, "asymmetry": 0.0, "isotope": "105Pd", "quadrupole_coupling_size_MHz": 9.71, "highest_NQR_line_MHz": 2.91}, "Pd3": {"Vzz_1e21_V_per_m2": -8.52, "asymmetry": 0.0, "isotope": "105Pd", "quadrupole_coupling_size_MHz": 136, "highest_NQR_line_MHz": 40.8}, "Pd4": {"Vzz_1e21_V_per_m2": -7.66, "asymmetry": 0.07, "isotope": "105Pd", "quadrupole_coupling_size_MHz": 122, "highest_NQR_line_MHz": 36.6}, "Pd5": {"Vzz_1e21_V_per_m2": -5.63, "asymmetry": 0.64, "isotope": "105Pd", "quadrupole_coupling_size_MHz": 89.8, "highest_NQR_line_MHz": 25.2}, "Ag": {"Vzz_1e21_V_per_m2": 2.27, "asymmetry": 0.0}}}, "ground_state": {"method": "r²SCAN", "program": "our DFT code", "energy_above_hull_meV_per_atom": 0, "magnetic_order": "none"}, "notes_on_the_results": {"notes": ["The gradient at Pd1, Pd2, Pd3, Pd4 and Pd5 is what is left of large parts that cancel. In our repeats of gradients over 0.3 × 10²¹ V/m² that passed our other checks, our DFT code's and VASP's sizes differed by over a quarter at 3 of 36 sites of Pd and 12 of 55 of Pt.", "At Pd1, Pd2, Pd3, Pd4, Pd5 and Ag, a coarser mesh of k-points may change the gradient by up to a quarter, or by 0.04 × 10²¹ V/m² where it is small."]}, "run_times": {"this_property": ["Our DFT code, r²SCAN single point with electric field gradients (16 atoms, 768 k-points): 28 s on 16 vCPUs (Intel Xeon).", "Our DFT code, r²SCAN single point with electric field gradients (16 atoms, 392 k-points): 68 s on 4 vCPUs (Intel Xeon).", "Together these used 12 vCPU-minutes."]}}